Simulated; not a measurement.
{"defect": "one of the stack's own Si–Si bonds", "place": "1.6 Å into the Si from interface 2, Si(001) under SiO₂", "stack": "SiO₂ on Si(001)", "series": ["the bonds between two cations or two anions in one stack, in a stack of SiO₂ on Si(001)"], "model": "The clean cell has 258 atoms and is 12.2 × 12.2 Å in the plane. It repeats 18 Å of Si and 12 Å of amorphous SiO₂, with no vacuum. In the plane the Si has r²SCAN's lattice constant (a = 5.444 Å). The film is one small, fully bonded network of about 2.3 g/cm³, which stands in for the glass. The channel's atoms with one, two and three bonds to O number 2, 6 and 2 at interface 1, and 4, 5 and 2 at interface 2. The cell is one of 48 networks that were annealed by switching bonds under a model of springs, with six H atoms on chosen sorts of site. The learned potential PET-MAD relaxed the lowest, and r²SCAN chose among eight for a low energy, a clean gap, a small field in the channel and a usual density. The cell was aged until 47 anneals and pushes with PET-MAD proposed nothing that r²SCAN put 0.01 eV lower. r²SCAN then relaxed its atoms and its period. A real interface has many local structures, and this is only one.", "method": "Plane-wave PAW DFT in our DFT code, with waves that fade out about a cutoff of 510 eV and end at 561, the one k-point (¼, ¼, ¼) and 0.01 eV of Gaussian smearing. The meta-GGA r²SCAN and the screened hybrid HSE06 each relaxed all the atoms, at a fixed lattice. The learned potential PET-MAD, which knows no charge, relaxed 44 starts near this site and proposed 10 forms. Rough neutral single points, and then the relaxed states' orbitals, suggested which charges could be stable with the Fermi level between about -1.6 and 2.7 eV on HSE06's scale below. No charge past ±4 was tried, nor past ±2 in a cell that differs from the clean one only by an O atom or an added H. r²SCAN relaxed the likeliest forms, and some that were built by rule, with the charge +2, +1 or 0. In each charge that it held, it also relaxed any new form among the lowest two that another learned potential found from those forms and 32 or more distortions. That search had two rounds, whose starts and forms are counted together, repeats included. The second had more and other distortions, and handed up to twice as many forms to r²SCAN. HSE06 relaxed the lowest of them and further starts, with the charge 0. Each charge's lowest state was then solved again, in every functional, with a free spin and a search for lower electronic states. A charge counts only if it stays at the defect. Its periodic images are removed by this study's own solution of Komsa and Pasquarello's model, with a Gaussian charge and a fitted dipole between layers of calculated permittivity, lined up at the far atoms. As a check, HSE06 relaxed each state again in a cell of twice the area, without that search. A layer's band edges are calculated apart, in the same functional on a k-mesh, and lined up by the potential at its inner atoms. They are the bulk material's, and lack a thin layer's confinement, though a monolayer's are those of the lone sheet. A crystal's have r²SCAN's shift from spin–orbit coupling, which nothing else has, and a glass's lie in the tails of its bands. No energy has vibrations or temperature.", "known_errors": "Against 10 measured levels of dangling bonds at Si and SiC under SiO₂, HSE06 was 0.58 eV off on average (28% of the gap). That failed our check, as it did no better between like cases than predicting no change. On Si its +1/0 levels were on average 0.31 eV too low (28%), and its 0/−1 levels 0.13 eV too high (12%). On SiC those of a C adatom over a second-layer C, which may not be the measured centre, were 2.01 eV too high (62%). Against 46 measured levels of main-group defects in bulk crystals, placed in the middle of such stacks' channels, HSE06 gave a value for 43, and was 0.13 eV off on average (7% of the gap). That missed our marks, but beat predicting no change between like cases. Against 24 measured levels of transition metals placed likewise, HSE06 was 0.18 eV off on average (13% of the gap). That passed our check. Against 9 measured levels in insulators, which are less surely assigned, HSE06 gave a value for 7, and was 0.54 eV off on average (8% of the insulator's calculated gap), mostly too low. That missed our marks, but beat predicting no change between like cases. Against 36 measured valence offsets at insulators, HSE06 was 0.73 eV off on average (36% of their size), mostly too low. That missed our marks, but beat predicting no change between like cases. HSE06's isotropic hyperfine couplings were a median of 22% from 9 measured ones. That missed our marks, but beat predicting no change between like cases. This stack's HSE06 barrier for holes from Si into amorphous SiO₂, as a mean over its interfaces, is 0.74 eV (17%) under the median of 4 laboratories' measurements. This stack's HSE06 barrier for electrons from the valence edge of Si into amorphous SiO₂, as a mean over its interfaces, is 0.49 eV (12%) under the median of 2 laboratories' measurements. A 4×4 k-mesh moved r²SCAN's formation energies of seven defects by up to 0.03 eV (about 1%) in a stack on Si that is 12 Å wide, and a Si vacancy's by 0.18 eV (about 5%) in one of 11 Å. The search for forms had one round unless the method says two, and it can miss a lower one, above all in a glass. After one round, a harder search put some charge over 0.1 eV lower in r²SCAN in 18 of 70 random defects, by 0.55 eV on average (19% of those formation energies) and up to 1.3. After two, a third round did so in 8 of 50 others, by 0.47 eV on average (23% of those formation energies) and up to 1.0. A state with fewer than two unpaired electrons had our DFT code's light search for lower electronic states, and its standard one lowered none of 180 such states. In 139 defects, VASP's r²SCAN levels on the same structures differed by 0.02 eV on average (0.8% of the first layer's HSE06 gap).", "notes": ["The clean stack has this site as it stands, so the formation energies are only those of charging or reshaping it.", "Other charges were tried only in r²SCAN, which gave none that HSE06 took up. This cell can't show a shallow level."], "conventions": "Edges, levels and orbitals count from each functional's own valence edge of Si, where that layer comes nearest to the defect. A formation energy has the Fermi level there. Atoms keep their numbers in the clean stack. The near atoms' places count from the defect's centre, with z across the layers. Each is at its periodic image nearest that, so a bond may cross the cell's edge. An IAO charge is an atom's charge in our DFT code's intrinsic atomic orbitals.", "the_site_in_the_clean_stack_in_HSE06": {"atoms": [{"atom": "Si9", "bonds_angstrom": ["O 1.648", "Si 2.307", "Si 2.330", "Si 2.431"], "bond_angles_degrees": [100.7, 101.8, 108.9, 109.6, 116.9, 117.2], "iao_charge": 0.54}, {"atom": "Si19", "bonds_angstrom": ["O 1.636", "Si 2.307", "Si 2.312", "Si 2.328"], "bond_angles_degrees": [96.9, 101.7, 106.8, 113.4, 115.9, 121.0], "iao_charge": 0.52}]}, "band_edges_eV": {"HSE06": {"Si": {"valence": 0.0, "conduction": 1.13}, "amorphous SiO₂": {"valence": -3.86, "conduction": 3.61}}, "HISS": {"Si": {"valence": 0.0, "conduction": 1.41}, "amorphous SiO₂": {"valence": -4.37, "conduction": 4.17}}, "TASK": {"Si": {"valence": 0.0, "conduction": 1.0}, "amorphous SiO₂": {"valence": -3.65, "conduction": 4.84}}, "r²SCAN": {"Si": {"valence": 0.0, "conduction": 0.76}, "amorphous SiO₂": {"valence": -3.27, "conduction": 3.1}}, "G₀W₀ from HSE06, in the bulk crystal, on HSE06's scale, with no like correction to the defect's levels": {"known_error": "G₀W₀'s edges aren't shown to be better than the hybrids'. It has no vertex terms or vibrations, its gap of Si is 1.41 eV, or 26% over the 1.12 measured at room temperature, and a start from r²SCAN made seven crystals' gaps 6 to 15% narrower.", "Si": {"valence": -0.55, "conduction": 0.86}}}, "lowest held charges as the Fermi level rises through the gap of Si": {"HSE06": ["0"], "HISS": ["0"], "TASK": ["0"], "r²SCAN": ["0"]}, "charge_states": [{"charge": "0", "formation_energy_eV": {"HSE06": 0.0, "HISS": 0.0, "r²SCAN": 0.0}, "in_HSE06": {"net_spin_moment_mu_B": 0, "atoms": [{"atom": "Si9", "bonds_angstrom": {"O188": 1.649, "Si19": 2.307, "Si18": 2.33, "Si1": 2.431}, "bond_angles_degrees": [100.6, 101.8, 108.9, 109.6, 116.9, 117.3], "iao_charge": 0.54, "iao_charge_in_the_clean_stack": 0.54}, {"atom": "Si19", "bonds_angstrom": {"O134": 1.637, "Si9": 2.307, "Si30": 2.312, "Si28": 2.328}, "bond_angles_degrees": [97.1, 101.6, 106.7, 113.2, 115.9, 120.9], "iao_charge": 0.52, "iao_charge_in_the_clean_stack": 0.52}], "distances_across_the_defect_angstrom": {"Si9–Si19": 2.31}, "largest_move_of_a_host_atom_angstrom": {"within 5 Å": 0.01, "beyond": 0.01}, "included_correction_for_periodic_images_eV": 0.0, "near_atoms_angstrom": {"Si9": [-0.05, 0.95, -0.66], "Si19": [0.05, -0.95, 0.66], "O134": [0.26, -2.02, -0.56], "O188": [-0.75, 0.34, -2.02], "Si30": [1.97, -0.57, 1.88], "Si1": [2.3, 1.56, -0.82], "Si18": [-1.2, 2.63, 0.48], "Si28": [-1.81, -1.66, 1.87], "Si8": [-0.24, -3.26, -1.45], "Si174": [-2.02, 0.04, -2.97], "Si39": [1.27, 1.33, 3.12], "Si13": [3.68, 0.09, 0.39], "Si29": [0.64, 3.21, 1.82], "H137": [2.69, 1.8, -2.23], "Si38": [-2.41, 0.14, 3.22], "O217": [-3.41, 0.12, -2.13], "Si17": [-3.49, -2.27, 0.37], "Si11": [2.49, 3.53, 0.42], "Si37": [-1.17, -3.56, 3.1]}}, "change of HSE06's formation energy in a cell of twice the area, eV": 0.0}], "charges_tried_and_not_held": {"r²SCAN": {"+2": "a hole lay in the stack's own filled states, wholly or in part", "+1": "a hole lay in the stack's own filled states, wholly or in part"}}, "run_times": ["r²SCAN relaxation in our DFT code, 6 runs (258 atoms): 66 to 235 s each on 16 vCPUs (AMD EPYC, Intel Xeon).", "search of the defect's forms with the learned potential PET-MAD, 2 runs (258 atoms): 234 to 443 s each on 16 vCPUs (AMD EPYC, Intel Xeon).", "r²SCAN single point with a search for lower states in our DFT code, 2 runs (258 atoms): 119 to 128 s each on 16 vCPUs (AMD EPYC).", "r²SCAN rough single points on the proposed forms in our DFT code, 4 runs (258 atoms): 28 to 169 s each on 16 vCPUs (Intel Xeon).", "relaxations with a learned potential, and not DFT, 2 runs (258 atoms): 5 to 9 s each on one shared H100.", "HSE06 relaxation in our DFT code (258 atoms): 20 s on one H100.", "HSE06 single point with a search for lower states in our DFT code, 2 runs (258 atoms): 34 to 36 s each on one H200.", "HSE06 relaxation in our DFT code, 3 runs (258 to 516 atoms): 18 to 35 s each on one H200.", "HISS single point with a search for lower states in our DFT code, 2 runs (258 atoms): 57 to 60 s each on one H200.", "TASK single point with a search for lower states in our DFT code, 2 runs (258 atoms): 103 to 195 s each on 16 vCPUs (AMD EPYC, Intel Xeon)."]}